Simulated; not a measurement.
{"formula": "ScAu", "space_group": "Pm-3m", "property": "relaxed structure and ground state", "method": {"name": "PBE+D3", "program": "dft", "in_general": "The crystal is relaxed with density functional theory in a plane-wave PAW code, using PBE+D3, with spin. That is PBE, a GGA functional, with the D3(BJ) correction for dispersion forces. DFT starts from a learned potential's guess (PET-MAD or PET-OMat) where that lies near the starting structure, and from the starting structure too where the guess goes far. A few collinear magnetic orders are tried wherever a moment survives, and the relaxation keeps the starting symmetry unless such an order lowers it. All this is at 0 K, for perfectly ordered crystals, without zero-point energy, spin–orbit coupling or a Hubbard U."}, "values": {"volume_Å3_per_atom": 18.94, "density_g_per_cm3": 10.61, "formation_energy_eV_per_atom": -0.832, "band_gap_eV": 0.0, "magnetic_order": "none"}, "structure": {"cell": {"a": 3.358}, "sites": [["Sc", "1a", 0, 0, 0], ["Au", "1b", 0.5, 0.5, 0.5]], "relaxed_in": "PBE+D3", "starting_structure": "a measured one from the Crystallography Open Database", "before_relaxation": {"space_group": "Pm-3m", "cell": {"a": 3.37}, "sites": [["Sc", "1a", 0, 0, 0], ["Au", "1b", 0.5, 0.5, 0.5]]}}, "measured": ["Measured at an unlisted temperature: a = 3.370 Å (Transactions of the Metallurgical Society of AIME 224, 1082, 1962; COD 1510291). The relaxed volume is 1.1% smaller."], "notes_on_the_results": {"notes": ["Relaxed ScAu: space group Pm-3m, 2 atoms in the primitive cell, 18.94 Å³ per atom, 10.61 g/cm³", "Neighbours: Sc has 8 Au at 2.91 Å and 6 Sc at 3.36 Å. Au has 8 Sc at 2.91 Å and 6 Au at 3.36 Å.", "Formation energy: −0.832 eV per atom, from hcp Sc (space group P6_3/mmc) and fcc Au (space group Fm-3m).", "Magnetism: no moments. No lower state came from starting with parallel or opposed spins.", "Band gap (PBE+D3): none, so it is a metal. The density of states at the Fermi level, averaged over about 0.1 eV, is 0.74 per eV per atom."]}, "run_times": {"this_calculation": ["PBE+D3 single point, 12 runs: from 1 s (2 atoms, 256 k-points, spin-polarised) to 7 s (4 atoms, 1,024 k-points, spin-polarised, light settings) on 4 vCPUs (AMD EPYC), summing to 36 s.", "PBE+D3 relaxation, 2 runs (2 atoms): 4 s (2,916 k-points, 5 steps) and 5 s (5,488 k-points, 4 steps) on 4 vCPUs (AMD EPYC).", "PBE+D3 single point with band energies (2 atoms, 1,372 k-points, bands at 204 k-points): 2 s on 4 vCPUs (AMD EPYC).", "s-dftd3, D3 dispersion energies at several volumes (2 atoms): 1 s on 4 vCPUs (AMD EPYC).", "Together these used 3.2 vCPU-minutes."]}}